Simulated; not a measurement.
{"formula": "Hf6Pd7Al16", "space_group": "Fm-3m", "property": "thermal expansion", "method": {"name": "the quasi-harmonic approximation to first order (Grüneisen's relation), by finite displacements in r²SCAN", "program": "The DFT code for the forces and stresses, with our own scripts for the phonons and their sums", "known_error": "In our test of r²SCAN on 24 metals, mostly elements, the mean coefficient near 300 K was typically 10% from the measured one, and nine in ten were within 27%."}, "notes": ["The phonons are frozen waves at one special wavevector, in a supercell of 58 atoms, with the crystal pulled and pushed by up to 0.8%.", "The modes and the stiffness are kept as at 0 K, so above 300 K a real crystal's coefficient usually rises further than these do.", "The full quasi-harmonic approximation, which lets the crystal soften as it swells and here, as a simplification, takes each frequency as a straight line in the strain, is no surer than the first order.", "The middle third of the modes may mix unlike ones, so its mean frequency may be that of none of them.", "In our test, a finer set of wavevectors typically moved the Grüneisen parameter of a group of modes by under 0.1, but by up to 0.4, and its mean frequency by up to 6%.", "The listed modes are at the volume of 0 K, and their Grüneisen parameters are for pressure from all sides. A single mode's is less sure than a group's, above all at a low frequency.", "Left out are defects, melting and other changes of phase, and any anharmonicity beyond the modes' shift with strain.", "A mean coefficient is over the directions, and at one temperature unless a range is named. The bulk moduli are Reuss's bound. Those at 0 and 300 K are the static lattice's at those temperatures' volumes, so they have only the softening that comes from swelling. The modes are grouped by frequency, and their Grüneisen parameters are weighted by heat capacity. Those, the thermal pressures and any compliances are at the volume of 0 K with zero-point motion, and the mean coefficient is the thermal pressure over three times the modulus there.", "The values leave out spin–orbit coupling."], "values": {"mean_linear_expansion_at_300_K_1e-6_per_K": 9.6, "mean_linear_expansion_by_temperature_1e-6_per_K": {"100 K": 5.5, "200 K": 8.6, "300 K": 9.6, "400 K": 10.0, "500 K": 10.2, "700 K": 10.4, "1000 K": 10.5, "1300 K": 10.5}, "mean_linear_expansion_from_300_to_1000_K_1e-6_per_K": 10.3, "fully_quasi_harmonic_expansion_at_300_K_1e-6_per_K": 10.1, "mean_gruneisen_parameter_at_300_K": 1.73, "mean_frequency_by_third_of_the_modes_cm-1": {"lowest": 104, "middle": 205, "highest": 332}, "gruneisen_parameter_by_third_of_the_modes": {"lowest": 1.7, "middle": 1.8, "highest": 1.7}, "part_of_mean_expansion_by_third_of_the_modes_1e-6_per_K": {"lowest": 3.4, "middle": 3.4, "highest": 2.7}, "thermal_pressure_at_300_K_MPa_per_K": 4.0, "zero_point_swelling_percent_of_volume": 0.48, "volume_at_300_K_Å3_per_atom": 16.26, "density_at_300_K_g_per_cm3": 7.91, "static_bulk_modulus_GPa": 143, "bulk_modulus_at_0_K_GPa": 140, "bulk_modulus_at_300_K_GPa": 137, "heat_capacity_at_constant_pressure_at_300_K_J_per_K_mol_atoms": 23.1, "specific_heat_at_300_K_J_per_g_K": 0.298, "electrons_part_of_heat_capacity_J_per_K_mol_atoms": 0.2, "calculated_wavevectors": [{"at": "X", "modes_as_cm-1_and_gruneisen_parameter": [[50, 0.7], [68, 1.3], [75, 1.7], [75, 1.7], [80, 2.3], [80, 2.3], [84, 1.9], [86, 1.8], [86, 1.8], [97, 2.2], [107, 2.0], [108, 1.3], [108, 1.3], [109, 1.7], [111, 1.4], [111, 1.4], [111, 2.0], [112, 1.6], [113, 1.9], [117, 2.0], [117, 2.0], [122, 1.8], [124, 1.8], [124, 1.8], [127, 1.7], [131, 1.9], [131, 1.9], [132, 1.4], [133, 1.7], [133, 1.7], [143, 1.7], [146, 1.6], [146, 1.6], [157, 1.7], [157, 1.9], [159, 1.7], [159, 1.7], [163, 1.9], [177, 1.96], [196, 2.03], [207, 1.9], [208, 2.09], [208, 2.09], [215, 1.88], [218, 1.99], [218, 2.12], [218, 2.12], [230, 1.89], [234, 2.04], [234, 2.04], [242, 2.0], [250, 2.17], [251, 1.73], [251, 1.73], [255, 1.83], [258, 1.38], [261, 1.83], [264, 1.22], [267, 1.44], [267, 1.44], [269, 1.87], [274, 1.68], [274, 1.68], [277, 1.66], [278, 1.4], [278, 1.4], [283, 2.04], [283, 2.04], [304, 1.79], [332, 1.72], [340, 1.84], [341, 1.56], [346, 1.6], [346, 1.6], [347, 1.58], [347, 1.58], [350, 1.63], [371, 1.73], [374, 1.67], [379, 1.7], [379, 1.61], [383, 1.7], [383, 1.7], [386, 1.55], [387, 1.65], [387, 1.65], [391, 1.7]]}]}, "structure": {"cell": {"a": 12.313}, "sites": [["Hf", "24e", 0.3171, 0, 0], ["Pd", "4a", 0, 0, 0], ["Pd", "24d", 0, 0.25, 0.25], ["Al", "32f", 0.1202, 0.1202, 0.1202], ["Al", "32f", 0.3341, 0.3341, 0.3341]], "relaxed_in": "r²SCAN", "starting_structure": "a calculated one from the Materials Project"}, "ground_state": {"method": "r²SCAN", "program": "dft", "energy_above_hull_meV_per_atom": 0, "magnetic_order": "none"}, "notes_on_the_results": {"notes": ["The wavevectors were chosen by the learned potentials PET-OMAD and PET-MAD, which give 11.1 and 11.4 × 10⁻⁶/K for the mean coefficient at 300 K, on structures that the potentials relaxed and DFT didn't. In our tests on smaller cells such a set typically missed a denser one's mean coefficient by 1%, and one time in ten by 4%.", "No mode at these wavevectors has a negative Grüneisen parameter.", "In DFT the crystal has no imaginary mode at the wavevectors that were calculated for these numbers, near the volume that zero-point motion gives it. The electrons are smeared by 0.25 eV, which can hide an instability that comes from states near the Fermi level. The crystal is stable throughout the zone in the learned potentials PET-OMAD, PET-MAD and PET-OMat, on structures that the potentials relaxed and DFT didn't.", "A separate calculation of its harmonic spectrum, by frozen waves, found no imaginary mode at its own wavevectors."]}, "run_times": {"this_property": ["The learned potential PET-OMAD, relaxation, and quasi-harmonic phonons in supercells (29-atom unit cell): 4.8 min on 4 vCPUs (AMD EPYC).", "The learned potential PET-MAD, relaxation, and quasi-harmonic phonons in supercells (29-atom unit cell): 5.6 min on 4 vCPUs (AMD EPYC).", "The learned potential PET-OMat, relaxation, and quasi-harmonic phonons in supercells (29-atom unit cell): 4.5 min on 4 vCPUs (AMD EPYC).", "r²SCAN single point, 12 runs (29 atoms, 5×5×5 k-mesh): 44 to 61 s each on 4 vCPUs (Intel Xeon), summing to 9.7 min.", "r²SCAN single point, 16 runs (58 atoms, 36 k-points): 47 s to 6.1 min each on 16 vCPUs, summing to 41 min.", "Together these used 12 vCPU-hours."]}}